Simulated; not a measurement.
{"material": "amorphous Sc₀.₈B₀.₂O₁.₅ on GaN", "family": "amorphous insulators on GaN and silicon carbide", "design": {"channel": "GaN", "host": "Sc", "guest": "B", "share": 0.2, "nitrogen": 0}, "what": "one cell of amorphous Sc₀.₈B₀.₂O₁.₅", "formula": "Sc35B9O66", "method": "Quenched from the melt with the learned potential PET-MAD, which also gave the vibrations, and relaxed with its cell in r²SCAN (our DFT code). The gap with vibrations is from one snapshot, so its difference from the gap at rest is noisy. A gap is at Γ. It passes over one filled level for every 20 anions, and up to as many empty ones that are spread over fewer than ten atoms. Our DFT code is version 0.2.0, and VASP is version 6.6.1, in our patched build r10. PET-MAD gives forces in two ways, as the gradient of its energy and by a quicker direct prediction, which needn't agree with it. This cell was quenched with the gradient, and the glasses in the method's own check against measurements with the direct forces. The optical permittivity is from r²SCAN in VASP.", "check_against_measurements": {"summary": "Barriers for holes were compared with 18 photoemission values from three groups, mostly of simple oxides on GaN. A change of insulator within one group's values was 0.63 eV off, against 1.03 eV for predicting no change, but among the metal oxides alone it was hardly better than predicting no change. Barriers for electrons failed the same check (1.6 eV off, no better than no change), and oxynitrides, the interface's own dipole and the other properties are unchecked.", "properties": {"barrier for holes": {"bar": "missed, with an error in a change of 0.63 eV, where 0.5 was allowed and predicting no change gives 1.03", "least_change_taken_as_resolved": "0.65 eV"}}, "failed": {"barrier for electrons": "an error in a change of 1.63 eV, against a bar of 0.50 and 1.60 for predicting no change"}}, "known_limit": "Against 12 measured cases on GaN and SiC, ten of this method's conduction edges were within about 0.8 eV, as often high as low. MgO's was about 3 eV too low, and that of an oxide of Al and Ti 1.5 eV too high. So a change in the barrier for electrons between insulators was no better than predicting none.", "caveats": ["By our own rule, a cell is partly crystallised if its cations' strongest Bragg peak is over half a perfect crystal's. Glassy ones have 0.15 to 0.4 of it, and some lie between.", "The hybrid's gaps of these glasses can miss those of real films by about 2 eV either way. Silica's is 9.9 eV against a measured 8.9 (Afanas'ev and Stesmans, 2000), and MgO's barriers on GaN are 2.3 eV for holes and 0.1 for electrons, against a measured 1.2 and 2.8 (Supardan and colleagues, 2019)."], "quench_ps": 14.1, "partly_crystallised": false, "density_g_cm3": 3.417, "optical_permittivity_zz": 3.873, "gap_ev": {"r2scan": 4.337, "hse06": 5.599, "dielectric_dependent_pbe0": 6.455, "dielectric_dependent_pbe0_with_vibrations": 6.116}, "cations": {"B": {"anions_around": 3.222, "median_bond_angstrom": 1.382}, "Sc": {"anions_around": 5.943, "median_bond_angstrom": 2.113}}, "largest_force_left_ev_angstrom": 0.045, "structure_from_learned_potential": {"lattice_angstrom": [[11.015, 0.0, 0.0], [0.0, 11.015, 0.0], [0.0, 0.0, 11.015]], "sites_fractional": [["O", 0.3914, 0.9689, 0.0453], ["Sc", 0.8839, 0.7278, 0.297], ["O", 0.887, 0.2387, 0.9524], ["O", 0.2667, 0.1198, 0.6436], ["O", 0.8889, 0.2914, 0.5689], ["Sc", 0.0318, 0.4816, 0.1473], ["Sc", 0.6398, 0.5523, 0.4337], ["Sc", 0.5832, 0.2091, 0.8939], ["Sc", 0.1791, 0.7857, 0.9659], ["O", 0.6528, 0.3618, 0.4899], ["Sc", 0.4051, 0.0102, 0.5643], ["O", 0.4618, 0.0935, 0.2534], ["O", 0.5466, 0.6989, 0.522], ["O", 0.6981, 0.1809, 0.3708], ["O", 0.5909, 0.8617, 0.8477], ["O", 0.1831, 0.112, 0.235], ["Sc", 0.1707, 0.1273, 0.4184], ["O", 0.7076, 0.6902, 0.3316], ["Sc", 0.7315, 0.5931, 0.9705], ["O", 0.3583, 0.4548, 0.1323], ["B", 0.1439, 0.8217, 0.2403], ["Sc", 0.0642, 0.8182, 0.4612], ["Sc", 0.3261, 0.5879, 0.2639], ["O", 0.9904, 0.124, 0.3862], ["O", 0.7177, 0.5571, 0.6041], ["O", 0.6126, 0.2406, 0.084], ["O", 0.7256, 0.1223, 0.8322], ["Sc", 0.3618, 0.7333, 0.5534], ["O", 0.8376, 0.9228, 0.8509], ["O", 0.8696, 0.8499, 0.4536], ["Sc", 0.7583, 0.3904, 0.6533], ["B", 0.3598, 0.6446, 0.8272], ["O", 0.625, 0.5828, 0.8307], ["O", 0.2506, 0.1993, 0.9567], ["O", 0.1638, 0.324, 0.4907], ["Sc", 0.1473, 0.9905, 0.6914], ["O", 0.0468, 0.1402, 0.738], ["B", 0.9741, 0.6776, 0.0114], ["O", 0.4379, 0.3319, 0.8994], ["O", 0.6621, 0.9799, 0.0193], ["B", 0.6433, 0.8677, 0.9645], ["O", 0.9861, 0.6354, 0.4034], ["O", 0.2056, 0.948, 0.8741], ["O", 0.5895, 0.8932, 0.2523], ["Sc", 0.8447, 0.1415, 0.4814], ["Sc", 0.0725, 0.2192, 0.9053], ["B", 0.6791, 0.3041, 0.3824], ["B", 0.8655, 0.8812, 0.5802], ["O", 0.9953, 0.8021, 0.9811], ["O", 0.8085, 0.4236, 0.9899], ["O", 0.9158, 0.3889, 0.7982], ["Sc", 0.7002, 0.9801, 0.7293], ["O", 0.3615, 0.1537, 0.436], ["Sc", 0.4924, 0.4554, 0.7785], ["Sc", 0.6035, 0.8529, 0.4345], ["O", 0.0966, 0.6167, 0.0146], ["O", 0.9537, 0.3224, 0.2004], ["O", 0.027, 0.8517, 0.2701], ["Sc", 0.3965, 0.8991, 0.2251], ["O", 0.4232, 0.641, 0.716], ["O", 0.9096, 0.6406, 0.1234], ["O", 0.4164, 0.8752, 0.428], ["O", 0.9073, 0.625, 0.899], ["Sc", 0.3293, 0.2269, 0.7731], ["B", 0.8659, 0.3519, 0.9073], ["O", 0.8157, 0.1125, 0.1543], ["O", 0.3483, 0.7457, 0.8955], ["O", 0.3124, 0.5383, 0.4533], ["O", 0.095, 0.3897, 0.9995], ["O", 0.4123, 0.7282, 0.1773], ["Sc", 0.0698, 0.5078, 0.8507], ["O", 0.9916, 0.862, 0.6373], ["B", 0.1181, 0.6372, 0.6639], ["Sc", 0.6336, 0.0662, 0.181], ["O", 0.4631, 0.0959, 0.8015], ["O", 0.0372, 0.0818, 0.0294], ["Sc", 0.2863, 0.3905, 0.9861], ["O", 0.507, 0.5484, 0.306], ["O", 0.1683, 0.3458, 0.7871], ["O", 0.0721, 0.5218, 0.6468], ["Sc", 0.3494, 0.3572, 0.4853], ["Sc", 0.7859, 0.3006, 0.1332], ["O", 0.1549, 0.5047, 0.2688], ["O", 0.1652, 0.9658, 0.4986], ["Sc", 0.5272, 0.4053, 0.1803], ["O", 0.2113, 0.7573, 0.3234], ["Sc", 0.6308, 0.6935, 0.6908], ["O", 0.2004, 0.8652, 0.1368], ["O", 0.5841, 0.9706, 0.5746], ["O", 0.6382, 0.341, 0.7732], ["O", 0.171, 0.6936, 0.5661], ["O", 0.3428, 0.8781, 0.671], ["Sc", 0.9286, 0.7855, 0.7989], ["Sc", 0.0567, 0.3037, 0.6469], ["Sc", 0.1245, 0.5243, 0.447], ["Sc", 0.8389, 0.0555, 0.9663], ["O", 0.3153, 0.5344, 0.8655], ["B", 0.4269, 0.181, 0.3313], ["O", 0.4051, 0.3524, 0.6517], ["Sc", 0.5865, 0.6917, 0.1862], ["O", 0.7788, 0.8036, 0.6581], ["O", 0.4492, 0.3029, 0.3233], ["O", 0.6719, 0.7643, 0.0275], ["Sc", 0.4008, 0.9285, 0.8621], ["Sc", 0.9987, 0.1439, 0.2037], ["O", 0.697, 0.3809, 0.2837], ["O", 0.6216, 0.5358, 0.0973], ["Sc", 0.2233, 0.0499, 0.0589], ["O", 0.8296, 0.0075, 0.5974], ["O", 0.1109, 0.6872, 0.7779]]}, "structure_after_r2scan": {"lattice_angstrom": [[11.189, -0.084, -0.204], [-0.084, 11.039, -0.175], [-0.204, -0.175, 10.734]], "sites_fractional": [["O", 0.3881, 0.9739, 0.044], ["Sc", 0.8798, 0.7266, 0.292], ["O", 0.8842, 0.2389, 0.9588], ["O", 0.2574, 0.1219, 0.6327], ["O", 0.8823, 0.2951, 0.5701], ["Sc", 0.0254, 0.4871, 0.1517], ["Sc", 0.6443, 0.5499, 0.4293], ["Sc", 0.5787, 0.2072, 0.8911], ["Sc", 0.1793, 0.784, 0.9614], ["O", 0.6403, 0.3584, 0.4973], ["Sc", 0.4082, 0.0125, 0.5718], ["O", 0.4671, 0.092, 0.2568], ["O", 0.5468, 0.6967, 0.5233], ["O", 0.6992, 0.1862, 0.3659], ["O", 0.5934, 0.8596, 0.8423], ["O", 0.1852, 0.116, 0.2382], ["Sc", 0.18, 0.1244, 0.4283], ["O", 0.7064, 0.6894, 0.33], ["Sc", 0.7393, 0.5928, 0.9785], ["O", 0.3587, 0.4547, 0.1298], ["B", 0.146, 0.8163, 0.2392], ["Sc", 0.0672, 0.8106, 0.4576], ["Sc", 0.3282, 0.5874, 0.2612], ["O", 0.0001, 0.133, 0.3974], ["O", 0.7258, 0.5581, 0.6025], ["O", 0.6164, 0.237, 0.0869], ["O", 0.7196, 0.1187, 0.8367], ["Sc", 0.3642, 0.7286, 0.5509], ["O", 0.8375, 0.9226, 0.854], ["O", 0.8801, 0.8458, 0.4468], ["Sc", 0.7542, 0.3922, 0.6602], ["B", 0.3646, 0.6453, 0.8286], ["O", 0.6358, 0.5777, 0.8285], ["O", 0.2428, 0.1998, 0.9529], ["O", 0.1705, 0.3294, 0.4885], ["Sc", 0.1435, 0.9904, 0.689], ["O", 0.0457, 0.1423, 0.7282], ["B", 0.9729, 0.6823, 0.0078], ["O", 0.4356, 0.3292, 0.9077], ["O", 0.6654, 0.9762, 0.0244], ["B", 0.6448, 0.8648, 0.9642], ["O", 0.9857, 0.6205, 0.3822], ["O", 0.2019, 0.9453, 0.8716], ["O", 0.5885, 0.8925, 0.2531], ["Sc", 0.8486, 0.1421, 0.4774], ["Sc", 0.0651, 0.2209, 0.902], ["B", 0.6738, 0.3071, 0.3872], ["B", 0.8697, 0.8813, 0.5749], ["O", 0.9989, 0.805, 0.9798], ["O", 0.8195, 0.4271, 0.0076], ["O", 0.909, 0.388, 0.8065], ["Sc", 0.7063, 0.9778, 0.7249], ["O", 0.3691, 0.1562, 0.4394], ["Sc", 0.4929, 0.4557, 0.7902], ["Sc", 0.5986, 0.8504, 0.437], ["O", 0.0905, 0.6195, 0.0184], ["O", 0.9544, 0.3289, 0.2129], ["O", 0.0303, 0.8429, 0.2649], ["Sc", 0.3987, 0.9009, 0.2228], ["O", 0.428, 0.6405, 0.7187], ["O", 0.9025, 0.6479, 0.1144], ["O", 0.4159, 0.8723, 0.4279], ["O", 0.9047, 0.6276, 0.8895], ["Sc", 0.3229, 0.2292, 0.7701], ["B", 0.8662, 0.3526, 0.9188], ["O", 0.8213, 0.1143, 0.1653], ["O", 0.3467, 0.7491, 0.8949], ["O", 0.3173, 0.544, 0.4551], ["O", 0.0896, 0.3925, 0.0009], ["O", 0.41, 0.7276, 0.1749], ["Sc", 0.057, 0.5087, 0.851], ["O", 0.9934, 0.8644, 0.639], ["B", 0.1156, 0.6336, 0.6644], ["Sc", 0.6358, 0.0672, 0.1877], ["O", 0.4528, 0.095, 0.7894], ["O", 0.0351, 0.0858, 0.0292], ["Sc", 0.2788, 0.3923, 0.9809], ["O", 0.5068, 0.5488, 0.3021], ["O", 0.1638, 0.3503, 0.7872], ["O", 0.0648, 0.5193, 0.6433], ["Sc", 0.3541, 0.3629, 0.4827], ["Sc", 0.7866, 0.3012, 0.1464], ["O", 0.1634, 0.4955, 0.2629], ["O", 0.1651, 0.9576, 0.4942], ["Sc", 0.5242, 0.4022, 0.1719], ["O", 0.2082, 0.7459, 0.3225], ["Sc", 0.6363, 0.6912, 0.6926], ["O", 0.2048, 0.8666, 0.1409], ["O", 0.5848, 0.9747, 0.5751], ["O", 0.6341, 0.3392, 0.779], ["O", 0.1692, 0.688, 0.5676], ["O", 0.3444, 0.8782, 0.6703], ["Sc", 0.9282, 0.7884, 0.7968], ["Sc", 0.0572, 0.306, 0.6354], ["Sc", 0.129, 0.5224, 0.4406], ["Sc", 0.8369, 0.0573, 0.9741], ["O", 0.3258, 0.5361, 0.8701], ["B", 0.4303, 0.1817, 0.3326], ["O", 0.401, 0.3543, 0.6567], ["Sc", 0.581, 0.6896, 0.1823], ["O", 0.7812, 0.8046, 0.648], ["O", 0.4486, 0.3032, 0.3193], ["O", 0.6702, 0.762, 0.0273], ["Sc", 0.4006, 0.9273, 0.8599], ["Sc", 0.0049, 0.1534, 0.2096], ["O", 0.694, 0.3888, 0.2927], ["O", 0.6183, 0.5314, 0.0905], ["Sc", 0.2194, 0.0527, 0.058], ["O", 0.8316, 0.0057, 0.59], ["O", 0.1091, 0.6854, 0.7814]]}, "run_times": ["r²SCAN and HSE06 on the channel's crystal in our DFT code (4 atoms): 11 s on 16 vCPUs (Intel Xeon).", "melt and quench of the insulator on the channel with PET-MAD, 10 runs (292 atoms): 1,120 to 2,130 s each on 16 vCPUs (AMD EPYC, Intel Xeon).", "r²SCAN relaxation of the stack in our DFT code, 10 runs (382 atoms): 392 to 1,082 s each on 16 vCPUs (AMD EPYC, Intel Xeon).", "melt, quench and vibrations of the glass with PET-MAD, on its energy's gradient, 6 runs (110 atoms): 3,380 to 3,686 s each on 4 vCPUs (AMD EPYC).", "r²SCAN relaxation of the glass in our DFT code, 6 runs (110 atoms): 105 to 406 s each on 16 vCPUs (AMD EPYC, Intel Xeon).", "levels of the glass in our DFT code, once with HSE06 and twice with dielectric-dependent PBE0, 6 runs (110 atoms): 232 to 527 s each on 16 vCPUs (AMD EPYC, Intel Xeon)."]}